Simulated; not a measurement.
{"formula": "RbAg2TiF8", "space_group": "P-1", "property": "electric field gradients and quadrupole couplings", "method": {"name": "r²SCAN", "program": "dft", "known_error": "In our tests on 74 crystals, none a known magnet or with a U, 83 quadrupole couplings lay typically 10% from the measured ones, but small ones can be far off, and in four salts with nearly degenerate d orbitals Fe's Mössbauer splittings were mostly 1.6 to 3 times too large."}, "notes": ["The gradients are for atoms at rest. Vzz is the tensor's principal value of largest size. A coupling is the size of eQVzz/h, for the isotope's tabulated quadrupole moment Q (Stone, IAEA, INDC(NDS)-0833, 2021). A site's number counts its element's sites in the structure's order.", "The gradients are those of the magnetic state, whose order, uneven filling of the orbitals or slight distortion can give a site a gradient or an asymmetry that the structure's symmetry forbids. Where it makes a site's atoms differ, the largest is given. An NQR line leaves out the hyperfine field of that order, which would split it.", "The remaining notes are on the crystal's structure and ground state.", "r²SCAN can choose the wrong magnetic order, or give one to a crystal that really has none."], "caution": "Some of these results are doubtful; see the notes after them.", "structure": {"cell": {"a": 4.868, "b": 5.445, "c": 7.702, "alpha": 102.24, "beta": 98.83, "gamma": 84.42}, "sites": [["Rb", "1a", 0, 0, 0], ["Ag", "2i", 0.4245, 0.4756, 0.7648], ["Ti", "1b", 0, 0, 0.5], ["F", "2i", 0.1264, 0.7703, 0.3065], ["F", "2i", 0.2214, 0.8274, 0.6635], ["F", "2i", 0.2844, 0.2154, 0.5099], ["F", "2i", 0.4593, 0.2694, 0.9858]], "relaxed_in": "r²SCAN", "starting_structure": "a calculated one from the Alexandria database"}, "values": {"sites": {"Rb": {"Vzz_1e21_V_per_m2": 7.57, "asymmetry": 0.81, "isotope": "87Rb", "quadrupole_coupling_size_MHz": 24.4, "highest_NQR_line_MHz": 13.5}, "Ag": {"Vzz_1e21_V_per_m2": 5.79, "asymmetry": 0.32}, "Ti": {"Vzz_1e21_V_per_m2": 1.24, "asymmetry": 0.97, "isotope": "49Ti", "quadrupole_coupling_size_MHz": 7.4, "highest_NQR_line_MHz": 1.42}, "F1": {"Vzz_1e21_V_per_m2": 5.13, "asymmetry": 0.2}, "F2": {"Vzz_1e21_V_per_m2": 7.9, "asymmetry": 0.06}, "F3": {"Vzz_1e21_V_per_m2": 6.48, "asymmetry": 0.72}, "F4": {"Vzz_1e21_V_per_m2": 14.0, "asymmetry": 0.06}}}, "ground_state": {"method": "r²SCAN", "program": "dft", "energy_above_hull_meV_per_atom": 70, "magnetic_order": "ferromagnetic", "kind_of_order_is_decided_in_this_method": false}, "notes_on_the_results": {"notes": ["Where the asymmetry is near 1, Vzz's sign and axis say little.", "The remaining notes are on the crystal's structure and ground state.", "The magnetic order is undecided, since the lowest states are too close to rank with confidence.", "The gap depends on the order: in r²SCAN and on the same k-points, another state, with opposed spins and no net moment, has a gap that is 0.09 eV wider.", "In r²SCAN, a gap as narrow as this crystal's is often half the real one, or less."]}, "run_times": {"this_property": ["r²SCAN single point with electric field gradients (12 atoms, 224 k-points, spin-polarised): 73 s on 16 vCPUs (Intel Xeon)."]}}